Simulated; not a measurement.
{"formula": "CsNaYCl5", "space_group": "C2/c", "property": "electric field gradients and quadrupole couplings", "method": {"name": "r²SCAN+rVV10", "program": "dft", "known_error": "In our tests on 74 crystals, 83 quadrupole couplings of various elements lay typically 10% from the measured ones, and within 25% four times in five, though small ones can be far off."}, "notes": ["The gradients are for atoms at rest. Vzz is the tensor's principal value of largest size. A coupling is the size of eQVzz/h, for the isotope's tabulated quadrupole moment Q (Stone, IAEA, INDC(NDS)-0833, 2021). A site's number counts its element's sites in the structure's order.", "The remaining notes are on the crystal's structure and ground state.", "The gap of a halide in r²SCAN+rVV10 is typically 25 to 35% too narrow, by our tests."], "caution": "Some of these results are doubtful; see the notes after them.", "values": {"sites": {"Cs": {"Vzz_1e21_V_per_m2": -6.0, "asymmetry": 0.82, "isotope": "133Cs", "quadrupole_coupling_size_MHz": 0.497, "highest_NQR_line_MHz": 0.099}, "Na": {"Vzz_1e21_V_per_m2": 0.8, "asymmetry": 0.45, "isotope": "23Na", "quadrupole_coupling_size_MHz": 2.0, "highest_NQR_line_MHz": 1.03}, "Y": {"Vzz_1e21_V_per_m2": 3.94, "asymmetry": 0.28}, "Cl1": {"Vzz_1e21_V_per_m2": 5.42, "asymmetry": 0.39, "Vzz_axis": "along c", "isotope": "35Cl", "quadrupole_coupling_size_MHz": 10.7, "highest_NQR_line_MHz": 5.49}, "Cl2": {"Vzz_1e21_V_per_m2": 4.16, "asymmetry": 0.29, "Vzz_axis": "towards a neighbouring Y", "isotope": "35Cl", "quadrupole_coupling_size_MHz": 8.21, "highest_NQR_line_MHz": 4.16}, "Cl3": {"Vzz_1e21_V_per_m2": 3.73, "asymmetry": 0.56, "Vzz_axis": "at 12° to its shortest bond (to Y)", "isotope": "35Cl", "quadrupole_coupling_size_MHz": 7.36, "highest_NQR_line_MHz": 3.87}}}, "structure": {"cell": {"a": 8.507, "b": 12.721, "c": 9.925, "beta": 105.73}, "sites": [["Cs", "4e", 0, 0.3443, 0.25], ["Na", "4e", 0, 0.6743, 0.25], ["Y", "4a", 0, 0, 0], ["Cl", "4e", 0, 0.0722, 0.25], ["Cl", "8f", 0.0955, 0.19, 0.5867], ["Cl", "8f", 0.1926, 0.4421, 0.9564]], "relaxed_in": "r²SCAN+rVV10", "starting_structure": "a calculated one from the Alexandria database"}, "ground_state": {"method": "r²SCAN+rVV10", "program": "dft", "energy_above_hull_meV_per_atom": 69, "magnetic_order": "none"}, "notes_on_the_results": {"notes": ["By Löwdin's projections, Cl1's p orbital along the axis of Vzz holds 1.76 electrons, and the two across it 1.86 each on average; Cl2's p orbital along the axis of Vzz holds 1.81 electrons, and the two across it 1.87 each on average; Cl3's p orbital along the axis of Vzz holds 1.81 electrons, and the two across it 1.88 each on average. These counts move charge from anions to cations, so they compare only between sites with like neighbours, and to about 0.03 electron. In our tests an imbalance of under 0.2 electron followed the gradient poorly.", "Where the asymmetry is near 1, Vzz's sign and axis say little."]}, "run_times": {"this_property": ["r²SCAN+rVV10 single point with electric field gradients (16 atoms, 84 k-points): 16 s on 16 vCPUs (Intel Xeon).", "r²SCAN+rVV10 single point (16 atoms, 84 k-points): 23 s on 16 vCPUs (Intel Xeon).", "Together these used 10 vCPU-minutes."]}}